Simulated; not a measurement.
{"formula": "K2H2P2O6·H2O", "space_group": "P2_1/c", "property": "orbital make-up of the electronic states", "method": {"name": "r²SCAN, with Löwdin's projections of the states", "program": "our DFT code", "known_error": "In our tests on 61 crystals, our DFT code and VASP agreed within 0.05 eV on a centre and 1 point on a share nine times in ten, but another choice of orbitals often changes a share by 10 to 60% of itself, and typically moves a centre by 0.1 eV, or by 0.3 for an early metal's d and 0.7 for a metal's p."}, "notes": ["Our DFT code projects the states on free atoms' orbitals, made orthogonal by Löwdin's method, and our own script averages over energy, so counts and shares are approximate.", "A shell's centre is the mean energy of the middle 80% of its filled states, over all its element's atoms, and its marks are the means around their 10% and 90% points. Its count includes its share of the bonds, so a formally empty shell has one too.", "What a shell has below the lowest energy that is counted, as in the 2s bands of N, O and F, is left out, so its count can be short.", "Energies are from the valence-band top, and states are counted down to −12 eV, or −17 for K 3p. A shell may have gaps between its marks, so its centre is a mean and needn't be a level. Weight in a distant band can pull a mark far out, and the centre too.", "The shares of the highest filled and the lowest empty state are means over any states that are degenerate with them. Those within 0.3 eV can differ, since a flatter band nearby can outweigh that state.", "The remaining notes are on the crystal's structure and ground state.", "The gap in r²SCAN is typically 20 to 30% too narrow, by our tests."], "caution": "Some of these results are doubtful; see the notes after them.", "structure": {"cell": {"a": 10.052, "b": 7.667, "c": 14.04, "beta": 133.16}, "sites": [["K", "4e", 0.0016, 0.0074, 0.2263], ["K", "4e", 0.4661, 0.7236, 0.3933], ["H", "4e", 0.0893, 0.6919, 0.1152], ["H", "4e", 0.1164, 0.2201, 0.483], ["H", "4e", 0.2898, 0.5082, 0.6422], ["H", "4e", 0.3004, 0.0404, 0.6525], ["P", "4e", 0.3291, 0.7426, 0.5721], ["P", "4e", 0.3731, 0.2473, 0.2911], ["O", "4e", 0.011, 0.215, 0.3898], ["O", "4e", 0.2461, 0.7083, 0.9377], ["O", "4e", 0.2782, 0.6528, 0.1356], ["O", "4e", 0.2823, 0.9572, 0.069], ["O", "4e", 0.3112, 0.1406, 0.8424], ["O", "4e", 0.3126, 0.1735, 0.6608], ["O", "4e", 0.3155, 0.0575, 0.2617]], "relaxed_in": "r²SCAN", "starting_structure": "a measured one from the Crystallography Open Database"}, "values": {"filled_shells": {"K 3p": {"electrons_per_atom": 6.0, "centre_eV": -11.24, "lower_mark_eV": -11.5, "upper_mark_eV": -10.9}, "H 1s": {"electrons_per_atom": 0.4, "centre_eV": -7.16, "lower_mark_eV": -9.3, "upper_mark_eV": -4.0}, "P 3p": {"electrons_per_atom": 1.6, "centre_eV": -5.21, "lower_mark_eV": -8.9, "upper_mark_eV": -1.7}, "O 2p": {"electrons_per_atom": 5.0, "centre_eV": -3.0, "lower_mark_eV": -7.1, "upper_mark_eV": -0.9}}, "shares_within_0.3_eV_of_the_valence_band_top_percent": {"O 2p": 73, "P 3p": 9, "the rest": 17}, "shares_within_0.3_eV_of_the_conduction_band_bottom_percent": {"P 3p": 9, "H 1s": 6, "O 2p": 6, "the rest": 79}, "shares_of_the_highest_filled_state_percent": {"O 2p": 74, "P 3p": 9, "the rest": 16}, "shares_of_the_lowest_empty_state_percent": {"P 3p": 9, "H 1s": 5, "O 2p": 4, "the rest": 82}}, "ground_state": {"method": "r²SCAN", "program": "our DFT code", "energy_above_hull_meV_per_atom": 52, "magnetic_order": "none"}, "notes_on_the_results": {"notes": ["The highest energy at which K 3p holds most of the states is −10.85 eV, and the next band begins 0.85 eV above that.", "The rest of the states lies in shells that aren't named, such as most elements' outer s, or in no orbital, as between the atoms. At the conduction-band bottom it is so large that the named shells are a poor description. Most metals' empty p shells aren't projected on, so their neighbours' counts and shares take in part of that weight."]}, "run_times": {"this_property": ["Our DFT code, r²SCAN single point with density of states (60 atoms, 36 k-points, 288-point k-mesh for the density of states): 2.4 min on 16 vCPUs (AMD EPYC)."]}}